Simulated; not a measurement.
{"formula": "V12W3Mo", "space_group": "P4/mmm", "property": "plasma frequency and Fermi velocity", "method": {"name": "r²SCAN", "program": "The DFT code and BoltzTraP2 26.3.1", "known_error": "In our tests on 28 metals, its plasma frequencies missed the measured ones by 13% in the median and were mostly too high, most of all in the magnets Fe and FeSn, at 1.7 and 2.6 times the measured."}, "notes": ["BoltzTraP2 interpolated the bands from 10890 irreducible k-points. The sums over the Fermi surface are at 300 K, without spin–orbit coupling. The plasma frequency is Drude's, unscreened. All electrons are taken to have one mean free path λ, which isn't calculated. Correlations that make electrons heavier are left out.", "These are the figures of the magnetic order that is given, and can change much with that order.", "The remaining notes are on the crystal's structure and ground state.", "r²SCAN can give a metal moments that are too large, or that the real one lacks, and can choose the wrong order."], "caution": "The crystal's structure or ground state is in some doubt; see the notes after the results.", "structure": {"cell": {"a": 4.286, "c": 12.144}, "sites": [["V", "1a", 0, 0, 0], ["V", "1b", 0, 0, 0.5], ["V", "2g", 0, 0, 0.2513], ["V", "4i", 0, 0.5, 0.1259], ["V", "4i", 0, 0.5, 0.3751], ["W", "1c", 0.5, 0.5, 0], ["W", "2h", 0.5, 0.5, 0.2496], ["Mo", "1d", 0.5, 0.5, 0.5]], "relaxed_in": "r²SCAN", "starting_structure": "a calculated one from the Alexandria database"}, "values": {"plasma_frequency_eV": 6.34, "rms_fermi_velocity_1e5_m_per_s": 4.22, "resistivity_times_mean_free_path_1e-16_ohm_m2": 5.77, "lowest_plasma_frequency_eV": 5.9, "highest_plasma_frequency_eV": 6.55, "resistivity_times_mean_free_path_along_best_axis_1e-16_ohm_m2": 5.37, "resistivity_times_mean_free_path_along_worst_axis_1e-16_ohm_m2": 6.79, "spin_polarisation_of_current_percent": -2}, "ground_state": {"method": "r²SCAN", "program": "dft", "energy_above_hull_meV_per_atom": 15, "magnetic_order": "ferromagnetic", "kind_of_order_is_decided_in_this_method": false}, "notes_on_the_results": {"notes": ["The plasma frequency is 6.55 eV in the ab plane and 5.90 along c, with a root mean square of 6.34.", "The resistivity times λ is 5.37 × 10⁻¹⁶ Ω m² in the ab plane and 6.79 along c, with a harmonic mean of 5.77.", "The mean plasma frequency is 4.45 eV for the majority spin and 4.52 eV for the minority spin, which add in squares. In these sums the two spins have 0.45 and 0.75 states per eV and atom, with root-mean-square velocities of 4.83 and 3.80 × 10⁵ m/s. With one relaxation time, the current's spin polarisation is 2%, in favour of the minority spin.", "The remaining notes are on the crystal's structure and ground state.", "The magnetic order is undecided, since the lowest states are too close to rank with confidence."]}, "run_times": {"this_property": ["r²SCAN single point with band energies, 49 runs (16 atoms, 972 k-points, spin-polarised): from 55 s to 2.1 min (both of those: bands at 436 k-points) on 16 vCPUs (AMD EPYC), summing to 72 min.", "BoltzTraP2, band interpolation and Boltzmann transport, 5 runs (16 atoms): from 12 s (35 bands, 45 irreducible k-points) to 30 s (35 bands, 1,496 irreducible k-points) on 4 vCPUs (Intel Xeon), summing to 89 s.", "BoltzTraP2, band interpolation and Boltzmann transport, 2 runs (16 atoms): 99 s (35 bands, 3,968 irreducible k-points) and 12 min (36 bands, 10,890 irreducible k-points) on 32 vCPUs (Intel Xeon).", "Together these used 26 vCPU-hours."]}}